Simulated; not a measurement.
{"formula": "Na3P3O9·6H2O", "space_group": "P-1", "property": "relaxed structure and formation energy", "method": {"name": "r²SCAN+rVV10", "program": "dft", "known_error": "On layered crystals in our tests, it missed measured formation enthalpies by 0.08 eV per atom and volumes by 1.9% on average. Its competing phases and elements may have used any of our builds. Put on one zero, their energies agreed within 0.13 meV per atom in nine of ten, but about one magnetic run in fifty ended in another state."}, "notes": ["The hull is built from a list of measured and predicted phases of these elements, in the same method. Most of those were relaxed by a learned potential and then loosely by DFT, which in a few left the potential's cell as it was.", "The formation energy leaves out zero-point energy, which matters with so much hydrogen.", "A label such as Na1 counts that element's sites, in the structure's order.", "The formation energy is relative to bcc Na, H₂ molecules, black P (measured enthalpies usually start from red P or else from white P, which lies higher) and O₂ molecules.", "A real form can lie above another if it is made at high pressure or temperature. DFT can also misrank two forms, as r²SCAN puts rutile above anatase, and hcp Co above bcc.", "The gap in r²SCAN+rVV10 is typically 20 to 30% too narrow, by our tests."], "values": {"formation_energy_eV_per_atom": -1.687, "energy_above_hull_meV_per_atom": 27, "cohesive_energy_eV_per_atom": 4.26, "band_gap_eV": 5.72, "gap_is_direct": false, "least_direct_gap_eV": 5.73, "density_g_per_cm3": 2.04, "volume_Å3_per_atom": 10.22, "magnetic_order": "none", "dimensions_of_bonding": 2, "is_polar": false, "nearest_neighbours_Å": {"H–O": 0.97, "P–O": 1.47, "Na–O": 2.29}, "neighbours": {"Na1 and Na2": "6 O at 2.29 to 2.42 Å [NaO₆ octahedron, angles 79 to 105°; more O from 3.17 Å]", "Na3": "6 O at 2.36 to 2.43 Å [NaO₆ octahedron, angles 79 to 110°]", "H1, H2, H3, H4, H5, H6, H7, H8, H10, H11 and H12": "1 O at 0.97 to 0.98 Å, facing 1 O at 1.75 to 1.92 Å (O–H···O 158 to 177°)", "H9": "1 O at 0.97 Å, facing 1 O at 2.05 Å (O–H···O 153°)", "P1, P2 and P3": "4 O at 1.47 to 1.63 Å", "O1 and O3": "1 P at 1.49 Å and 3 Na at 2.34 to 2.43 Å", "O2 and O5": "2 H at 0.98 Å (103 to 106° apart) and 2 Na at 2.31 to 2.40 Å (Na–O–Na 80 to 94°)", "O4, O8 and O12": "2 H at 0.97 to 0.98 Å (105 to 106° apart) and 1 Na at 2.36 to 2.40 Å", "O6, O13 and O15": "2 P at 1.61 to 1.63 Å (126 to 127° apart)", "O7": "1 P at 1.49 Å", "O9": "1 P at 1.49 Å and 1 Na at 2.35 Å", "O10 and O11": "1 P at 1.47 to 1.49 Å and 2 Na at 2.29 to 2.41 Å", "O14": "2 H at 0.98 Å (107° apart)"}, "shortest_distances_of_other_pairs_Å": {"Na–Na": 3.04}, "lowest_mixture_of_other_formulas": [{"formula": "NaH2PO4·2H2O", "space_group": "P2_12_12_1", "share_of_atoms": 0.636, "formation_energy_eV_per_atom": -1.575, "structure_is_from": "the Materials Project"}, {"formula": "NaH2PO4", "space_group": "P2_1/c", "share_of_atoms": 0.364, "formation_energy_eV_per_atom": -1.955, "structure_is_from": "the Materials Project"}], "energy_above_that_mixture_meV_per_atom": 27}, "measured": ["Measured on NaH2PO4(H2O) (phase not stated): density 2.04 g/cm³ (orthorhombic).", "Measured on NaH2PO4(H2O) (Pna21): density 2.04 g/cm³ (given as specific gravity).", "Measured on NaH2PO4(H2O) (Pna21): formation enthalpy -1.727 eV/atom (298 K).", "Measured on NaH2PO4(H2O) (Pna21): formation enthalpy -438.1 kcal/mol (298 K)."], "structure": {"cell": {"a": 7.723, "b": 9.338, "c": 10.631, "alpha": 66.86, "beta": 73.89, "gamma": 88.47}, "sites": [["Na", "2i", 0.1171, 0.4075, 0.4246], ["Na", "2i", 0.1423, 0.5725, 0.0696], ["Na", "2i", 0.1531, 0.7588, 0.699], ["H", "2i", 0.0029, 1.0018, 0.7595], ["H", "2i", 0.0703, 0.0975, 0.514], ["H", "2i", 0.1795, 0.1137, 0.6735], ["H", "2i", 0.1922, 0.7179, 0.2827], ["H", "2i", 0.2029, 0.1514, 0.3631], ["H", "2i", 0.245, 0.909, 0.0695], ["H", "2i", 0.2434, 0.7149, 0.4163], ["H", "2i", 0.37, 0.0823, 0.209], ["H", "2i", 0.3805, 0.7874, 0.0532], ["H", "2i", 0.4187, 0.905, 0.4131], ["H", "2i", 0.5007, 0.7463, 0.4684], ["H", "2i", 0.4921, 0.8177, 0.7668], ["P", "2i", 0.2073, 0.2432, 0.008], ["P", "2i", 0.2379, 0.3883, 0.7064], ["P", "2i", 0.4686, 0.5092, 0.8193], ["O", "2i", 0.0616, 0.3285, 0.0639], ["O", "2i", 0.083, 0.1675, 0.4147], ["O", "2i", 0.0957, 0.4981, 0.7128], ["O", "2i", 0.1208, 0.0139, 0.6908], ["O", "2i", 0.1541, 0.6723, 0.3871], ["O", "2i", 0.1945, 0.2408, 0.8606], ["O", "2i", 0.2282, 0.0797, 0.1018], ["O", "2i", 0.2529, 0.7991, 0.0844], ["O", "2i", 0.2741, 0.3208, 0.5972], ["O", "2i", 0.334, 0.4659, 0.2102], ["O", "2i", 0.3494, 0.6303, 0.8429], ["O", "2i", 0.3891, 0.7966, 0.4842], ["O", "2i", 0.4015, 0.3418, 0.9565], ["O", "2i", 0.4181, 0.0915, 0.2816], ["O", "2i", 0.4284, 0.4647, 0.6971]], "relaxed_in": "r²SCAN+rVV10", "before_relaxation": {"source": "a calculated one from the Materials Project", "space_group": "P-1", "cell": {"a": 7.879, "b": 9.594, "c": 10.894, "alpha": 66.98, "beta": 73.87, "gamma": 88.7}, "sites": [["Na", "2i", 0.1236, 0.4086, 0.4255], ["Na", "2i", 0.1458, 0.5691, 0.0706], ["Na", "2i", 0.1538, 0.7548, 0.7022], ["H", "2i", 0.0044, 0.9931, 0.7684], ["H", "2i", 0.0689, 0.1005, 0.5147], ["H", "2i", 0.1809, 0.1023, 0.6843], ["H", "2i", 0.1886, 0.7225, 0.2859], ["H", "2i", 0.1998, 0.1487, 0.3652], ["H", "2i", 0.2319, 0.9094, 0.0518], ["H", "2i", 0.2426, 0.7134, 0.4177], ["H", "2i", 0.3643, 0.0839, 0.2048], ["H", "2i", 0.3787, 0.8014, 0.0385], ["H", "2i", 0.4196, 0.9061, 0.4113], ["H", "2i", 0.4968, 0.748, 0.4682], ["H", "2i", 0.4995, 0.8199, 0.768], ["P", "2i", 0.2048, 0.2476, 0.0056], ["P", "2i", 0.2357, 0.388, 0.7084], ["P", "2i", 0.4662, 0.5082, 0.8192], ["O", "2i", 0.0616, 0.3317, 0.0607], ["O", "2i", 0.0832, 0.1683, 0.4163], ["O", "2i", 0.0943, 0.4956, 0.7131], ["O", "2i", 0.1194, 0.0073, 0.6973], ["O", "2i", 0.1514, 0.6753, 0.3883], ["O", "2i", 0.192, 0.2447, 0.8607], ["O", "2i", 0.2244, 0.0864, 0.0965], ["O", "2i", 0.2501, 0.8023, 0.0684], ["O", "2i", 0.2748, 0.3194, 0.6027], ["O", "2i", 0.3381, 0.4712, 0.2118], ["O", "2i", 0.3538, 0.6302, 0.8419], ["O", "2i", 0.3878, 0.7995, 0.4822], ["O", "2i", 0.3975, 0.3445, 0.9547], ["O", "2i", 0.4172, 0.0869, 0.2765], ["O", "2i", 0.4228, 0.466, 0.6992]]}}, "notes_on_the_results": {"notes": ["DFT reaches this structure both by itself and after a learned potential has taken the relaxation's first steps. No distortion of lower symmetry was looked for, except any that an order of spins or orbitals brings, so the crystal may be unstable against one.", "Through their 6 O, Na1 and Na3 each share edges with 3 Na, and corners with 3 P. Through its 6 O, Na2 shares edges with 4 Na, and corners with 5 P. Through its 4 O, P1 shares corners with 3 Na and 2 P (P–O–P 126 to 127°). Through their 4 O, P2 and P3 each share corners with 4 Na and 2 P (P–O–P 126 to 127°).", "The strongest bonds, judged by their lengths, form layers and separate H₂O groups, and the shortest contact between those is H–O at 1.75 Å. That joins two of one kind of part, and not parts of different kinds. Between atoms other than H it is O–O at 2.70 Å.", "Another structure of this formula, one from the Materials Project in space group Pna2_1, lies 24 meV per atom below the crystal. That structure has a formation energy of −1.711 eV per atom and 9.7 Å³ per atom, and is listed with 44 atoms in its primitive cell. On its own mesh of k-points, that structure's gap is 5.9 eV in r²SCAN+rVV10. The Materials Project or the COD lists a sample in that space group.", "The relaxed crystal is itself among the listed phases, one from the Materials Project, and the Materials Project or the COD lists a sample in its space group.", "No moments survive from a start with parallel spins.", "The band gap is indirect, from the zone-boundary point k = (0.5, 0, 0.5) to Γ. The least direct gap lies at Γ. Here k is in the reciprocal axes of the conventional cell."]}, "run_times": {"relaxation_and_ground_state": ["The learned potential PET-MAD, first guess at the structure, which DFT may not use (66 atoms): 32 s on 4 vCPUs (AMD EPYC).", "r²SCAN+rVV10 single point, 2 runs (66 atoms, 18 k-points, spin-polarised): 21 to 22 s each on 16 vCPUs (AMD EPYC).", "r²SCAN+rVV10 relaxation, 3 runs (66 atoms): from 20 s (12 k-points, 7 steps) to 37 s (18 k-points, 9 steps) on 16 vCPUs (AMD EPYC), summing to 89 s.", "r²SCAN+rVV10 single point with band energies, 2 runs (66 atoms, 18 k-points): 27 s (bands at 38 k-points) and 41 s (bands at 77 k-points) on 16 vCPUs (AMD EPYC).", "Together these used 55 vCPU-minutes."]}}